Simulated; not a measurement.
{"property": "capture of carriers at a defect's level", "host": "monoclinic HfO₂", "formula": "HfO2", "space_group": "P2_1/c", "defect": "an interstitial Ti", "symbol": "Ti_i", "level": "(+1/0)", "series": ["Capture at the levels of Ti_i in monoclinic HfO₂", "Capture at the (+1/0) level of Ti_i in monoclinic HfO₂, alone and with a neighbouring defect", "Capture at the (+1/0) level of interstitials in monoclinic HfO₂", "Capture at the (+1/0) level of interstitial Ti, in several hosts"], "method": "Every value is calculated by DFT, and not measured, in our plane-wave PAW DFT code. Each is under its method's name: the screened hybrid HSE06; DD-r²SCAN, which is r²SCAN with a share of 1/ε∞ = 0.22 of unscreened exact exchange; the middle-range hybrid HISS; or plain r²SCAN, whose gap is too narrow. The cell has 144 sites, on r²SCAN's lattice, with one mean-value k-point and smooth cutoffs centred on 510 eV (HSE06 and HISS) and 540 eV (DD-r²SCAN and r²SCAN). Each charge's start came from a search of many sites, shapes and spins in r²SCAN and HSE06. HSE06 relaxed those starts. To find two states that a downhill path joins, one charge's structure is then given the other charge and relaxed. Each method relaxed both states at those spins, and followed each along the line through the minima, with closed shells kept unpolarised. Lower electronic states were searched for at both minima's structures, and not at the other points. The points take a looser SCF tolerance than the default, which moved a test's energy by under 0.2 meV. Where the carrier leaves its orbital on the defect, the difference of the two curves is extended as a straight line. Levels have Kumagai and Oba's correction (Phys. Rev. B 89, 195205), and count from that method's own band edges. The ions beyond the cell are added, as a second vibration that a point charge displaces, to the relaxation energies, Huang–Rhys factors, light, barriers and cross-sections. Cross-sections follow Alkauskas, Yan and Van de Walle (Phys. Rev. B 90, 075202), on each method's anharmonic curves. All take HSE06's electron–phonon coupling with the bands within 26 meV of the edge, uncorrected for the cell's charge, and a point charge's Sommerfeld factor at HSE06's harmonic mean mass. That analysis is by our own code. There is no spin–orbit coupling, dispersion term, vibrational entropy or narrowing of the gap by vibrations.", "lab_check": {"result": "This kind missed most of the marks that were set before it was compared with measurements. Only its levels passed. The figures are HSE06's, mostly for Si, Ge and GaN, and no gate oxide or silicon nitride was checked.", "levels": "Passed in HSE06 and DD-r²SCAN, and missed in the other two. 55 of 57 were found, and missed by 0.13 eV on average (10% of the gap), and by up to 0.67. DD-r²SCAN's missed by 0.13, HISS's by 0.18 and r²SCAN's by 0.28. Differences within a host missed by 0.14 eV, which is 90% of their mean size, though those over 0.2 eV had the right sign in 93% of pairs. The only three in oxides (Ga₂O₃ and ZnO) were all about 0.4 eV too shallow (34 to 71% of their depth). HSE06's gaps of GaN and AlN are 8% too narrow, and the other hybrids' 5 to 16% too wide. Oxides' gaps may be further off.", "relaxation_energies": "Missed. 20 were too large by 0.17 eV on average (53% of the measured mean), as an offset and not a factor, and the other hybrids' were larger still. In GaN about 0.07 eV of that comes from how the measured ones are defined. Changes within a host were good to 28%, and those over 0.1 eV had the right sign in 96% of pairs. Ten phonon energies were 37% too low, largely as they leave out the ions beyond the cell.", "light": "Missed. All 16 energies were too low, by 0.45 eV on average (17%; DD-r²SCAN's missed by 12% and HISS's by 11%) and by up to 1.3 in ZnO, though changes over 0.2 eV within a host all had the right sign. Ten widths in GaN were within 11% on average, but their order was unreliable.", "cross_sections": "Missed badly. 30 of 44 got a value. The 16 that release under three times their relaxation energy were off by a median factor of 10, and by up to 10⁵. The other 14 were off by a median factor of about 6,000, and by up to 10¹⁰ or more, nearly all too low, as were all 7 at attractive centres.", "barriers": "Missed. The cross-sections' own had a value for only 11, which missed by 0.02 eV on average, or as much as their size. Of the 16 classical barriers on the curves, 8 were under 0.1 eV, and the rest were 0.12 to 2.3 eV. So a high barrier or a small cross-section here doesn't show that the real capture is slow."}, "known_error": "A random sample, of 69 levels of 25 defects, was repeated in HSE06 in a cell about twice as large, at one k-point. In gaps over 2 eV the levels moved by 0.3% of the gap on average, the relaxation energies by 1.5% of their mean and the barriers by 5% of theirs. In narrower gaps those were 1.3%, 7% and 27%, the last mostly in a few cases. Cross-sections typically moved under twofold, but at worst by over 10⁵ (in Ge). By the later, fuller set of those repeats, about one in nine distances between the minima, and one in seven Huang–Rhys factors, moved by 10% or more. Searching 26 crossings in all coordinates changed their barriers by about 20% of their mean, and lowered 5 by over 0.1 eV. In a small cell, VASP's HSE06 repeated 172 sums of the two relaxation energies to 0.3% of their mean in the wider gaps, and to 0.5% in the narrower. In one more it ended in another electronic state, and was 55% higher. A barrier that rests on an extended curve is rough. Searching 47 defects again, with three times the random moves, found a state that was over 0.1 eV lower at 5 of their 154 stable charges (3%), all in oxides.", "definitions": "Q is the mass-weighted distance along the straight line from the higher charge's minimum (x = 0) to the lower's (x = 1). A charge's relaxation energy is its energy at the other's structure above its own minimum. Its phonon energy is from the cell's curvature along Q about that minimum, and its Huang–Rhys factor counts the phonons in its relaxation. A barrier on the curves is the least classical energy at which the two states meet, with the carrier at its band's edge. Tunnelling or a crossing off the line can make a real activation energy far lower, and a repulsive centre's field adds to it. Marcus's is (released − λ)²/4λ, for the mean relaxation energy λ, where the two are within twofold. A capture is inverted if it releases more than the final charge's relaxation energy. Light's energies are vertical ones, between the level and that band's edge. They're given where they lie in the gap and both charges keep the carrier on the defect, and don't show that it glows. A width is at half height, for a Gaussian. It takes one vibration along the line for all those in the cell, and so is narrower than they would give wherever soft and stiff ones both take part. A cross-section is for direct capture by many phonons alone, into one final structure, and is the coefficient over √(3kT/m), with the density-of-states mass. It leaves out capture through excited or hydrogen-like states, other vibrations, Auger capture and light, so a real one can be far larger. The carrier is taken to be in its band, though many oxides trap holes by themselves. A host's atom between the sites, with an empty site beside it, has sometimes just swung aside by about 1 Å, with its bonds whole. A small v is a vacancy.", "notes_with_values_in_HSE06_unless_they_name_another_method": ["In this host HSE06 traps a hole with no defect, about 0.11 eV from its band's edge. So a defect binds one only by as much as its level is deeper than that.", "Some of these results are doubtful; see the notes after them."], "band_gap_eV": {"HSE06": 5.72, "DD-r²SCAN": 6.58, "HISS": 6.58, "r²SCAN": 4.59}, "level_above_valence_band_eV": {"HSE06": 4.96, "DD-r²SCAN": 5.58, "HISS": 5.87, "r²SCAN": 4.04}, "distance_between_the_minima_u½Å": {"HSE06": 2.71, "DD-r²SCAN": 3.0, "HISS": 2.9, "r²SCAN": 2.14}, "longest_move_of_an_atom_Å": {"HSE06": 0.17, "DD-r²SCAN": 0.19, "HISS": 0.19, "r²SCAN": 0.12}, "part_of_each_relaxation_energy_from_ions_beyond_the_cell_eV": 0.28, "states": [{"charge": 1, "net_spin_μB": 1, "structure_in_HSE06": "One Ti lies between the sites, with 6 O at 2.02 to 2.53 Å and 2 Hf at 2.51 Å.", "relaxation_energy_eV": {"HSE06": 0.84, "DD-r²SCAN": 0.93, "HISS": 0.97, "r²SCAN": 0.71}, "phonon_energy_meV": {"HSE06": 25, "DD-r²SCAN": 25, "HISS": 27, "r²SCAN": 28}, "Huang_Rhys_factor": {"HSE06": 26.0, "DD-r²SCAN": 29.0, "HISS": 29.0, "r²SCAN": 19.0}}, {"charge": 0, "net_spin_μB": 0, "structure_in_HSE06": "One Ti lies between the sites, with 6 O at 2.05 to 2.67 Å and 3 Hf at 2.49 to 2.80 Å.", "relaxation_energy_eV": {"HSE06": 0.73, "DD-r²SCAN": 0.79, "HISS": 0.82, "r²SCAN": 0.64}, "phonon_energy_meV": {"HSE06": 25, "DD-r²SCAN": 25, "HISS": 26, "r²SCAN": 27}, "Huang_Rhys_factor": {"HSE06": 21.0, "DD-r²SCAN": 23.0, "HISS": 24.0, "r²SCAN": 17.0}}], "electron_capture": {"reaction": "Ti_i(+1) + e⁻ → Ti_i(0)", "centre": "attractive", "energy_released_eV": {"HSE06": 0.76, "DD-r²SCAN": 1.0, "HISS": 0.7, "r²SCAN": 0.55}, "barrier_on_the_curves_eV": {"HSE06": 0.0, "DD-r²SCAN": 0.02, "HISS": 0.01, "r²SCAN": 0.0}, "Marcus's_barrier_eV": {"HSE06": 0.0, "DD-r²SCAN": 0.01, "HISS": 0.01, "r²SCAN": 0.01}, "emitted_light_eV": {"DD-r²SCAN": 0.21}, "absorbed_light_that_frees_the_carrier_eV": {"HSE06": 1.59, "DD-r²SCAN": 1.93, "HISS": 1.68, "r²SCAN": 1.26}, "doubts_on_the_cross_section": "A value over 2.7e-14 cm² passes what s-wave scattering allows at 300 K, so it only shows that the capture is very fast.", "direct_multiphonon_cross_section_at_300_K_cm²": {"HSE06": 8.6e-13, "DD-r²SCAN": 6.3e-13, "HISS": 7.9e-13, "r²SCAN": 4.6e-13}, "its_range_among_the_hybrids_in_decades": 0.1, "in_HSE06": {"coupling_eV_per_u½Å": 0.057, "coupling_taken_at": "Ti_i(0)", "Sommerfeld_factor_at_300_K": 10.0, "coefficient_at_300_K_cm³_per_s": 8e-06, "cross_section_cm²": {"150 K": 1.8e-12, "450 K": 5.2e-13}, "its_activation_energy_near_300_K_eV": -0.03}}, "hole_capture": {"reaction": "Ti_i(0) + h⁺ → Ti_i(+1)", "centre": "neutral", "energy_released_eV": {"HSE06": 4.96, "DD-r²SCAN": 5.58, "HISS": 5.87, "r²SCAN": 4.04}, "barrier_rests_on_an_extended_curve_in": "HSE06, DD-r²SCAN, HISS and r²SCAN", "barrier_on_the_curves_eV": {"HSE06": "over 2.5", "DD-r²SCAN": "over 2.5", "HISS": "over 2.5", "r²SCAN": "over 2.5"}, "Marcus's_barrier_eV": {"HSE06": "over 2.5", "DD-r²SCAN": "over 2.5", "HISS": "over 2.5", "r²SCAN": "over 2.5"}, "emitted_light_eV": {"HSE06": 4.13, "DD-r²SCAN": 4.65, "HISS": 4.9, "r²SCAN": 3.33}, "its_width_at_0_K_eV": {"HSE06": 0.46, "DD-r²SCAN": 0.47, "HISS": 0.48, "r²SCAN": 0.45}, "absorbed_light_that_frees_the_carrier_eV": {"HSE06": 5.7, "DD-r²SCAN": 6.37}, "doubts_on_the_cross_section": "In HSE06 the capture releases over three times its relaxation energy, where one vibration gives far too little, and other routes usually take over. The coupling along the line is very weak, as it is where symmetry forbids it, so other vibrations, or a band just past the edge, may carry the capture.", "direct_multiphonon_cross_section_at_300_K_cm²": {"HSE06": "under 1e-24", "DD-r²SCAN": "under 1e-24", "HISS": "under 1e-24", "r²SCAN": "under 1e-24"}, "in_HSE06": {"coupling_eV_per_u½Å": 0.0013, "coupling_taken_at": "Ti_i(+1)", "Sommerfeld_factor_at_300_K": 1.0}}, "agreement_between_methods": {"the_level_lies": {"in the gap's upper half": "HSE06, DD-r²SCAN, HISS and r²SCAN"}, "the_lower_barrier_on_the_curves_is": {"the electron's": "HSE06, DD-r²SCAN, HISS and r²SCAN"}, "the_electron's_capture_is": {"inverted": "HSE06 and DD-r²SCAN", "not inverted": "HISS and r²SCAN"}, "the_hole's_capture_is": {"inverted": "HSE06, DD-r²SCAN, HISS and r²SCAN"}, "range_of_λ_among_the_hybrids_as_percent_of_its_mean": 13}, "atoms_in_HSE06": {"orbital_that_takes_the_carrier": "By Löwdin's projections at x = 0.5 and one k-point, which can make like atoms differ, it has 48% on Ti1 (mostly d), 15% on Hf4 (mostly d) and 7% on Hf3 (mostly d), and 2% on the half of the atoms that is furthest from the defect.", "bonds_and_near_distances_that_change_most_Å_from_+1_to_0": ["Hf4–Ti1 2.958 → 2.801", "O5–Ti1 2.528 → 2.672", "O6–Ti1 2.529 → 2.426", "O7–Hf6 2.193 → 2.096", "Hf4–O9 2.100 → 2.192", "Hf4–O8 2.172 → 2.231"], "columns": "atom | place at x = 0, in Å from the defect's middle | move to x = 1, in Å | moments at x = 0 and 1, in μB | Bader charges likewise", "nearest_atoms": ["Ti1 | 0.00 0.00 0.00 | -0.12 -0.02 -0.10 | 0.65 0.00 | 1.35 1.15", "O1 | 0.00 -0.89 1.81 | -0.02 0.02 -0.03 | 0.03 0.00 | -1.40 -1.40", "O2 | 0.00 0.89 -1.81 | 0.10 0.06 -0.07 | 0.03 0.00 | -1.40 -1.39", "O3 | 0.53 -1.77 -0.88 | 0.02 -0.04 -0.03 | 0.02 0.00 | -1.39 -1.40", "O4 | -0.53 1.77 0.88 | 0.00 -0.03 0.00 | 0.02 0.00 | -1.39 -1.39", "Hf1 | 1.84 -0.24 -1.69 | -0.01 0.00 0.01 | 0.02 0.00 | 2.54 2.52", "Hf2 | -1.84 0.24 1.69 | -0.02 0.01 -0.03 | 0.02 0.00 | 2.54 2.52", "O5 | 2.21 1.23 -0.11 | 0.03 0.01 -0.01 | 0.00 0.00 | -1.43 -1.43", "O6 | -2.21 -1.23 0.11 | 0.01 -0.04 0.01 | 0.00 0.00 | -1.43 -1.44", "Hf3 | 1.28 -2.44 1.07 | -0.02 0.04 -0.02 | 0.06 0.00 | 2.74 2.72", "Hf4 | -1.28 2.44 -1.07 | -0.01 -0.10 0.04 | 0.06 0.00 | 2.74 2.52", "O7 | -2.85 1.29 -0.07 | -0.15 0.03 0.07 | 0.02 0.00 | -1.42 -1.43", "Hf5 | -3.43 -0.20 -1.52 | 0.07 0.03 0.03 | 0.01 0.00 | 2.77 2.71", "O8 | -2.32 3.94 0.11 | -0.01 0.01 0.01 | 0.00 0.00 | -1.40 -1.41", "Hf6 | -3.90 2.82 1.10 | -0.01 0.02 0.02 | 0.00 0.00 | 2.77 2.76", "O9 | -1.89 3.85 -2.50 | -0.02 -0.01 -0.01 | 0.00 0.00 | -1.40 -1.41"]}, "curves_in_HSE06": {"columns": "x | Q in u½Å | the cell's energy in eV above its own minimum, of Ti_i(+1) | of Ti_i(0). Brackets mark a point that the curve leaves out, as one charge's electrons are changing their state there or before it, and a dash one that wasn't obtained.", "points": ["-2.08 | -5.65 | 2.610 | –", "-1.55 | -4.21 | 1.412 | (2.436)", "-1.04 | -2.81 | 0.611 | 1.577", "-0.51 | -1.38 | 0.143 | 0.926", "0.00 | 0.00 | 0.000 | 0.450", "0.25 | 0.68 | 0.034 | 0.267", "0.50 | 1.36 | 0.136 | 0.125", "0.75 | 2.03 | 0.307 | 0.033", "1.00 | 2.71 | 0.552 | 0.000", "1.52 | 4.12 | 1.316 | 0.163", "1.98 | 5.38 | 2.308 | 0.620", "2.45 | 6.65 | (3.486) | 1.412", "2.94 | 7.96 | – | 2.609"]}, "host_crystal": {"primitive_cell_Å": ["5.1136 0.0000 -0.0068", "0.0000 5.1816 0.0000", "-0.8647 0.0000 5.2237"], "supercell_matrix": [[-1, 2, -1], [1, 2, 1], [2, -1, -1]], "nearest_image_Å": 12.4, "means_over_directions_in_r²SCAN": {"optical_permittivity": 4.55, "static_permittivity": 17.6, "mean_longitudinal_optical_phonon_meV": 83}, "masses_of_one_band_and_valley_in_HSE06": {"electron": {"density_of_states": 1.6, "harmonic_mean": 1.3}, "hole": {"density_of_states": 3.1, "harmonic_mean": 2.7}}}, "notes_on_the_results": {"notes_with_values_in_HSE06_unless_they_name_another_method": ["In the search for starts Ti_i(0) had another spin within 0.1 eV, so its spin is undecided."]}, "run_times": ["HSE06 relaxation and search for lower electronic states in our DFT code, 3 runs (145 atoms): 54 to 62 s each on one H100.", "HSE06 in our DFT code: both charges' relaxations, the points of both curves, and the searches for lower electronic states (145 atoms): 367 s on one H100.", "HSE06 relaxation of the perfect supercell, and band edges in the primitive cell, in our DFT code (144 atoms): 19 s on one H200.", "HSE06 electron–phonon couplings with the band edges in our DFT code (145 atoms): 181 s on one H100.", "DD-r²SCAN in our DFT code: both charges' relaxations, the points of both curves, and the searches for lower electronic states (145 atoms): 527 s on one H100.", "DD-r²SCAN relaxation of the perfect supercell, and band edges in the primitive cell, in our DFT code (144 atoms): 17 s on one H200.", "HISS in our DFT code: both charges' relaxations, the points of both curves, and the searches for lower electronic states (145 atoms): 453 s on one H100.", "HISS relaxation of the perfect supercell, and band edges in the primitive cell, in our DFT code (144 atoms): 49 s on one H200.", "r²SCAN in our DFT code: both charges' relaxations, the points of both curves, and the searches for lower electronic states (145 atoms): 3,141 s on 32 vCPUs (AMD EPYC).", "r²SCAN relaxation of the perfect supercell, and band edges in the primitive cell, in our DFT code (144 atoms): 20 s on 32 vCPUs (AMD EPYC)."]}